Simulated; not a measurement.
{"step": "SiH3CH3* → CH3* + SiH3*", "covered_by": "CH3*, 6 in the cell, or 5.2 a nm²", "face": "NiSi(111)", "about": "Part of a network of reactions for the thermal atomic layer deposition of NiSi on itself. The slab was cut from the crystal at rev-vdW-DF2's lattice (a = 5.156, b = 3.364, c = 5.600 Å), and is 8.2 Å thick, with its lowest 57% of atoms held and Ni and Si outermost. In rev-vdW-DF2 it had the lowest surface energy, by only 1 to 3%, of 39 endings of 9 low-index faces that aren't polar, each in its smallest cell, at chemical potentials midway between those of the film's equilibria with its two neighbouring solids. In rev-vdW-DF2's tests of this slab with Cl, CO and an adatom, a finer k-mesh than the energies' moved an energy of adsorption by up to 0.01 eV (0.8%), a wider cell (where the site was the same) by 0.009 eV (0.7%), and more held layers by 0.03 eV (2.3%), where the percentages are of those energies' mean size.", "method": "Plane-wave PAW DFT in our DFT code. rev-vdW-DF2 made the structures and vibrations, from starts that learned potentials proposed, and r²SCAN+rVV10, optB88-vdW and RPBE are single points on those structures. optB88-vdW is close kin to rev-vdW-DF2, so their agreement shows little. RPBE has no dispersion, so it binds large fragments too weakly, to the slab and to each other. A star marks what is adsorbed. Energies are electronic, with no zero-point energy unless they say so. PET-MAD ran with D3 dispersion. The slab is Ni42Si48, with its lowest 51 atoms held, in a cell of 1.16 nm² by 27.5 Å, with a dipole correction. Its k-mesh is 2×2 shifted for structures and 3×3 shifted for energies, which are extrapolated from a Gaussian smearing of 0.2 eV. Each energy had a search for lower electronic states. rev-vdW-DF2's also tested for a magnet, and the other methods have spin only where it found one. In a bond or a structure the slab's atoms are marked (s) and the layer's (l), and z is from the slab's highest atom under the layer alone. Atoms count as bonded within 1.22 times the sum of their covalent radii plus 0.1 Å, and hollows of different stacking aren't told apart. Wavenumbers are with the slab held still, so by the reduced mass the stretch of a bond to one of its atoms is too low, by up to about half where that atom is much the lighter. The layer is held still too, so the stretch of a heavy atom's bond to one of its light atoms can be several times too low. The layer's copies are spectators, and whatever the equation names is added to them. Every structure has that same count, which stay whole on the slab but are arranged anew, and its energy is taken against the layer alone, as its own search arranged it, which needn't be the lowest way. What is added can squeeze the spectators into the rest of a small cell, which can cost more than on a wide face at this coverage. Only a metal atom that is added, bare or in a complex, may bond to spectators, and not if one of its ligands is their like. Any other bond to one counts as another species, and so as another step. Whether such a layer would form, or last at a process's temperature, isn't tested here. Each reactant and product is at its lowest found, in a cell of its own with the whole layer. But SiH3CH3* was sought by landing the free molecule, so a lower form may lie behind a barrier. A path may pass through such a form, and the values still count from the given one.", "the_layer_alone_in_rev-vdW-DF2": {"copies_by_their_bonds": {"C to 1 Si": 6}}, "search": "The learned potential PET-MAD began 18 scans and 40 guesses with the bonds half made, tried tops in 112 further arrangements of the spectators, and refined the lowest. A further search put DFT's top on the clean face among the spectators. DFT tried only the lowest few paths, and a lower one may exist. Moves between sites, of the spectators too, are taken to be faster than the step.", "known_errors": ["Against 15 barriers of small molecules on Ru, Rh, Ir and NiAl, derived from measurements (three are those of functionals that match molecular beams, one of them RPBE), the mean absolute error was 0.41 eV (46% of the mean size) in rev-vdW-DF2, 0.50 (55%) in r²SCAN+rVV10, 0.35 (39%) in optB88-vdW and 0.16 (18%) in RPBE. On average rev-vdW-DF2 put the 7 from the gas 0.56 eV (77%) too low, the 5 splittings on the surface 0.29 eV (31%) too low and the 3 recombinations 0.28 eV (22%) too high. In rev-vdW-DF2, 29 differences between them of over 0.2 eV (0.87 on average) were 58% off, and 86% had the right sign. So rev-vdW-DF2 missed our pass mark (0.2 eV and 25%, with differences under 50% off and 85% right in sign). RPBE met it. Trends between faces are barely tested. No measured case had a halogen, a precursor or a large ligand, or was on Mo or a silicide.", "That check is of clean faces. Among spectators only two values were checked, water's binding among O on Ru and CO's barrier to burning among O on Rh (with 0.44 of a layer, against the measured 0.5), and the mean absolute error was 0.18 eV (20% of the mean size) in rev-vdW-DF2, 0.33 (37%) in r²SCAN+rVV10, 0.18 (21%) in optB88-vdW and 0.27 (30%) in RPBE. These are too few for a pass.", "A lower arrangement may exist. A fragment that is no step's reactant has seldom had such a start.", "Of 161 random states and tops on covered faces, a search twice as long from another seed found one lower by over 0.1 eV for 29 (18%), by 1.12 eV at most, and only a higher one for 25. It found one for 1 of the 2 that had none.", "In 14 random cases with no spin in the narrower cells, VASP's r²SCAN+rVV10 gave the saddles' heights over their two ends within 0.008 eV of this program's on average (1.0% of their mean size), and 0.04 eV at worst."], "outcome": "The top is a saddle that was converged on DFT's forces, with a negative curvature along its mode. DFT relaxations from its two sides gave the structures before and after it. Those could stop at 0.05 eV/Å, so either may be a shelf and no true minimum.", "top_above_the_reactants_eV": {"covered": {"rev-vdW-DF2": 1.67, "r²SCAN+rVV10": 1.54, "optB88-vdW": 1.91, "RPBE": 2.45, "range": "0.91 eV, 48% of their mean size (0.37 eV without RPBE)"}, "clean": {"r²SCAN+rVV10": 1.28, "optB88-vdW": 1.41, "RPBE": 1.51}}, "top_above_the_free_molecule_eV": {"covered": {"rev-vdW-DF2": 1.4, "r²SCAN+rVV10": 1.27, "optB88-vdW": 1.55, "RPBE": 2.6, "range": "1.33 eV, 78% of their mean size (0.28 eV without RPBE)", "signs": "agree"}, "clean": {"r²SCAN+rVV10": 0.86, "optB88-vdW": 0.99, "RPBE": 1.66}}, "top_above_the_products_eV": {"covered": {"rev-vdW-DF2": 1.3, "r²SCAN+rVV10": 1.4, "optB88-vdW": 1.37, "RPBE": 1.24, "range": "0.16 eV, 12% of their mean size (0.10 eV without RPBE)"}, "clean": {"r²SCAN+rVV10": 2.67, "optB88-vdW": 2.61, "RPBE": 2.65}}, "reaction_energy_eV": {"covered": {"rev-vdW-DF2": 0.37, "r²SCAN+rVV10": 0.14, "optB88-vdW": 0.54, "RPBE": 1.21, "range": "1.07 eV, 189% of their mean size (0.40 eV without RPBE)", "signs": "agree"}, "clean": {"rev-vdW-DF2": -1.2, "r²SCAN+rVV10": -1.39, "optB88-vdW": -1.2, "RPBE": -1.14}}, "rise_of_the_top_from_the_clean_face_eV": {"r²SCAN+rVV10": 0.41, "optB88-vdW": 0.55, "RPBE": 0.94, "signs": "agree"}, "rates": {"about": "By transition-state theory, at kT/h over the highest in free energy of the top and the two sides, with no tunnelling, diffusion or count of equivalent paths. Where two fragments meet, a constant is per site, and is to be multiplied by both coverages. The adsorbate's atoms vibrate harmonically on a rigid slab, with imaginary modes and those under 50 cm⁻¹ raised to that, which understates the entropy of what is loosely bound. They leave out the layer's own vibrations and the entropy of its arrangements.", "°C": [200, 300, 400], "forward": {"rev-vdW-DF2_zero_point_change_to_the_top_eV": -0.02, "rev-vdW-DF2_prefactor_over_the_top_at_300_°C_per_s": "6.0e+09", "log10_rate_constant_per_s": {"rev-vdW-DF2": [-7.8, -4.8, -2.7], "r²SCAN+rVV10": [-6.4, -3.6, -1.7], "optB88-vdW": [-10.3, -6.9, -4.4], "RPBE": [-16.1, -11.6, -8.5], "range": [9.7, 8.0, 6.8], "range_without_RPBE": [3.9, 3.3, 2.7]}}, "backward": {"rev-vdW-DF2_zero_point_change_to_the_top_eV": -0.01, "rev-vdW-DF2_prefactor_over_the_top_at_300_°C_per_s": "3.2e+12", "log10_rate_constant_per_s": {"rev-vdW-DF2": [-1.3, 1.1, 2.8], "r²SCAN+rVV10": [-2.3, 0.3, 2.1], "optB88-vdW": [-2.0, 0.6, 2.4], "RPBE": [-0.7, 1.6, 3.3], "range": [1.6, 1.3, 1.2], "range_without_RPBE": [1.0, 0.8, 0.7]}}, "from_the_gas": {"about": "Of an ideal gas that is trapped at every collision, and then either leaves or takes this step, on 15 sites a nm². It assumes a free way to where the path begins, which may be a ready hole in the layer, so the real chance may be orders of magnitude lower.", "collisions_per_site_and_s_at_10_Pa": [12000.0, 11000.0, 10000.0], "log10_chance_per_collision_if_the_way_in_is_free": {"rev-vdW-DF2": [-20.1, -17.4, -15.5], "r²SCAN+rVV10": [-18.7, -16.2, -14.5], "optB88-vdW": [-21.6, -18.7, -16.5], "RPBE": [-32.9, -27.9, -24.4], "range": [14.2, 11.7, 9.9], "range_without_RPBE": [2.9, 2.5, 2.0]}}}, "in_rev-vdW-DF2": {"apart": {"SiH3CH3*": "it lies clear of the slab", "CH3*": "C to 1 Ni and 1 Si", "SiH3*": "Si to 1 Ni and 1 Si; H to 1 Ni"}, "along_the_path": {"before": {"eV_against_the_top_on_the_structures_mesh": -1.25, "parting_C1–Si5_Å": 1.88, "bonded": "it lies clear of the slab"}, "top": {"eV_against_the_top_on_the_structures_mesh": 0.0, "parting_C1–Si5_Å": 2.27, "bonded": "C to 1 Si; Si to 1 Ni and 1 Si; H to 1 Ni"}, "after": {"eV_against_the_top_on_the_structures_mesh": -1.08, "parting_C1–Si5_Å": 3.23, "bonded": "C to 1 Si; Si to 2 Ni and 1 Si; H to 1 Ni"}}, "at_the_top": {"bonds_to_the_slab_Å": {"C1–Si(s)": [2.17], "Si5–Ni(s)": [2.23], "Si5–Si(s)": [2.5], "H6–Ni(s)": [1.59]}, "own_bonds_Å": {"C1–H2": 1.09, "C1–H3": 1.1, "C1–H4": 1.1, "C1–Si5": 2.27, "Si5–H6": 1.72, "Si5–H7": 1.49, "Si5–H8": 1.5}, "bader_charge_e": -0.3, "bader_charges_e": {"C1": -0.64, "H2": 0.03, "H3": 0.04, "H4": 0.02, "Si5": 1.95, "H6": -0.42, "H7": -0.65, "H8": -0.64}, "work_function_eV": {"the_layer_alone": 4.12, "with_it": 3.84}, "wavenumbers_cm-1": "195i 160 171 212 300 345 359 492 521 639 696 731 772 934 1025 1191 1376 1400 1530 2112 2171 2900 2948 3066", "to_the_nearest_spectators_Å": ["H2–H(l) 2.07", "H7–H(l) 2.17", "Si5–H(l) 2.75"], "structure_Å": "C1 0.00 0.00 1.99; H2 -0.24 0.97 2.43; H3 -0.93 -0.48 1.64; H4 0.37 -0.67 2.79; Si5 2.26 0.20 1.83; H6 3.67 1.02 1.27; H7 2.71 -1.16 2.24; H8 2.11 0.98 3.09; Si(s) 0.63 0.21 -0.07; Ni(s) 2.92 1.03 -0.13; H(l) -1.63 2.46 2.11; H(l) 1.16 -2.67 2.41; H(l) 1.56 2.79 2.42"}}, "notes": ["The two faces' tops are bound in unlike ways, so their difference includes a change of path.", "In RPBE the reactant lies above the free molecule at this structure, so barriers and rates from that state mean little there."], "run_times": ["a search for a fragment's layers with the learned potential PET-MAD (154 atoms): 2,962 s on 16 vCPUs (AMD EPYC).", "anneals by molecular dynamics, and relaxations with a learned potential, and not DFT (114 atoms): 121 s on one shared H100.", "relaxations with a learned potential, and not DFT (114 atoms): 2 s on one shared H100.", "rev-vdW-DF2 relaxation of a slab in our DFT code, 5 runs (114 atoms): 98 to 122 s each on 16 vCPUs (AMD EPYC).", "rev-vdW-DF2 single point on a slab in our DFT code, with a search for lower electronic states, 4 runs (114 to 122 atoms): 38 to 334 s each on 16 vCPUs (AMD EPYC).", "a search for a fragment's poses with the learned potential PET-MAD (98 atoms): 425 s on 16 vCPUs (AMD EPYC).", "a search for a step's saddles with the learned potential PET-MAD, 3 runs (98 to 122 atoms): 2,178 to 5,429 s each on 16 vCPUs (AMD EPYC).", "a search for a fragment's poses among spectators with the learned potential PET-MAD (122 atoms): 807 s on 16 vCPUs (Intel Xeon).", "rev-vdW-DF2 search for a saddle and its ends in our DFT code, with the learned potential PET-MAD choosing the steps, 2 runs (122 atoms): 370 to 3,852 s each on 16 vCPUs (Intel Xeon).", "r²SCAN+rVV10 single point on a slab in our DFT code, with a search for lower electronic states, 2 runs (114 to 122 atoms): 145 to 163 s each on 16 vCPUs (AMD EPYC).", "optB88-vdW single point on a slab in our DFT code, with a search for lower electronic states, 2 runs (114 to 122 atoms): 188 to 236 s each on 16 vCPUs (Intel Xeon).", "RPBE single point on a slab in our DFT code, with a search for lower electronic states, 2 runs (114 to 122 atoms): 51 to 59 s each on 16 vCPUs (AMD EPYC, Intel Xeon).", "rev-vdW-DF2 force constants of an adsorbate by finite differences in our DFT code, 2 runs (122 atoms): 449 to 621 s each on 16 vCPUs (AMD EPYC)."]}